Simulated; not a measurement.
{"formula": "Y5In2Sn", "space_group": "I4/mcm", "property": "magnetic ground state among collinear orders", "method": {"name": "r²SCAN", "program": "dft", "known_error": "On metals with no moment on V to Ni or in an f shell in our tests, it told rightly whether a magnet has a net moment or is an antiferromagnet in 4 of 7, gave moments to 7 of 18 that have no magnetic order, and made weak magnets' moments several times too large. Its competing phases and elements may have used any of our builds. Put on one zero, their energies agreed within 0.13 meV per atom in nine of ten, but about one magnetic run in fifty ended in another state."}, "notes": ["The moments are spins alone, and a site's is that within a sphere whose radius is about 0.4 of its atom's shortest bond.", "A label such as Y1 counts that element's sites, in the structure's order.", "The values with spin–orbit coupling rest on a further run, with no atom moved and the spins started along c. All the others leave it out.", "The polarisation is averaged over about 0.1 eV."], "caution": "Some of these results are doubtful; see the notes after them.", "values": {"magnetic_order": "ferromagnetic", "kind_of_order_is_decided_in_this_method": false, "net_moment_μB_per_formula_unit": 1.05, "magnetisation_T": 0.053, "site_moments_μB": {"Y1": 0.07, "Y2": 0.11, "Sn": -0.04}, "spin_polarisation_at_fermi_level_percent": 66, "with_spin_orbit": {"net_spin_moment_μB_per_formula_unit": 0.97}, "without_it_on_the_same_k_points": {"net_spin_moment_μB_per_formula_unit": 0.97}, "list_of_orders": [{"order": "parallel spins", "energy_meV_per_magnetic_atom": 0}, {"order": "no moments", "energy_meV_per_magnetic_atom": 2.9}]}, "structure": {"cell": {"a": 8.099, "c": 14.092}, "sites": [["Y", "4c", 0, 0, 0], ["Y", "16l", 0.1616, 0.6616, 0.1502], ["In", "8h", 0.368, 0.868, 0], ["Sn", "4a", 0, 0, 0.25]], "relaxed_in": "r²SCAN", "starting_structure": "a calculated one from the Alexandria database"}, "ground_state": {"method": "r²SCAN", "program": "dft", "energy_above_hull_meV_per_atom": 38}, "notes_on_the_results": {"notes": ["By their coarse meshes of k-points, the list's energies can be several meV off.", "The magnetic order is undecided, since the lowest states are too close to rank with confidence. One of them has no moments, and the values are for another. DFT often gives a metal weak moments that the real one lacks, so this one's may not be real.", "No state is clearly lower than this one, of those found from seven collinear starts. The list's distances and energies, per Y, are from rougher runs with fewer k-points, on the structure relaxed from parallel spins. With the full k-points, and relaxed only where that promised a gain, the best other state lies 3.6 meV per Y higher. One rougher run, whose opposed spins are slight within the atomic spheres, ended 1.9 meV per Y above parallel spins, and isn't counted among the other states."]}}